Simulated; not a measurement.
{"formula": "Fr2VCl6", "space_group": "I4/mmm", "property": "band gap", "method": {"name": "HSE06, without phonons or spin–orbit coupling, but for the values that name the coupling", "program": "dft", "known_error": "In our tests on 44 magnetic insulators of 3d metals, HSE06 missed the measured gap, mostly an edge of absorption, by 0.7 eV on average, and was usually too wide."}, "notes": ["HSE06 can hold up moments and open a false gap in a compound that is really a metal, as many with one d electron or a mixed valence are.", "That is with the moments along c, and is only an estimate, since a magnet's band edges may be other states in the two methods.", "Coordinates of k are in the reciprocal axes of the conventional cell.", "The remaining notes are on the crystal's structure and ground state.", "Nearly all the compounds of Fr from which the hull is built are copies of like elements' compounds, so a missing competing phase is likelier than usual.", "r²SCAN+U+rVV10 can choose the wrong magnetic order, or give one to a crystal that really has none.", "A U can give moments to a compound with one d electron that really has none, as it does the metal SrVO₃, and VO₂, whose ions really pair.", "With a U, an order of the d orbitals can distort a crystal far more than it really does."], "caution": "The crystal's structure or ground state is in some doubt; see the notes after the results.", "structure": {"cell": {"a": 7.224, "c": 10.401}, "sites": [["Fr", "4d", 0, 0.5, 0.25], ["V", "2a", 0, 0, 0], ["Cl", "4e", 0, 0, 0.2252], ["Cl", "8h", 0.2268, 0.2268, 0]], "relaxed_in": "r²SCAN+U+rVV10 (U = 1 eV on V)", "starting_structure": "a guess, made by putting other elements into another crystal's structure, with its cell estimated from like compounds, by learned potentials and a fit to DFT's volumes"}, "values": {"band_gap_eV": 2.42, "gap_type": "direct", "valence_top_at": "zone-boundary point k = (0, 0, 1)", "conduction_bottom_at": "zone-boundary point k = (0, 0, 1)", "least_direct_gap_eV": 2.42, "band_gap_with_spin_orbit_eV": 2.41, "sizes_of_the_largest_moments_within_atomic_spheres_μB": {"V": 0.95}}, "ground_state": {"method": "r²SCAN+U+rVV10", "program": "dft", "energy_above_hull_meV_per_atom": 0, "band_gap_eV": 1.03, "band_gap_with_spin_orbit_eV": 1.02, "magnetic_order": "ferromagnetic", "kind_of_order_is_decided_in_this_method": false}, "notes_on_the_results": {"notes": ["Both edges belong to the majority spin.", "The valence bands are as high at a point near k = (0, 0, 0.67), to within 0.01 eV.", "The gap with spin–orbit coupling is HSE06's, less the 0.01 eV that the coupling takes from the gap in r²SCAN+U+rVV10 on this structure.", "The remaining notes are on the crystal's structure and ground state.", "The crystal's relaxation began in space group Fm-3m with 9 atoms in the primitive cell, and didn't keep that symmetry.", "The magnetic order is undecided, since the lowest states are too close to rank with confidence. The spins lie 7.2 Å or more apart and hardly couple, so they would be paramagnetic at all but the lowest temperatures.", "The gap depends on the order: in r²SCAN+U+rVV10 and on the same k-points, another state, with opposed spins and no net moment, has a gap that is 0.20 eV wider."]}, "run_times": {"this_property": ["HSE06 single point with band energies (9 atoms, 3×3×3 k-mesh, bands at 5 k-points, spin-polarised): 29 s on 16 vCPUs (Intel Xeon)."]}}